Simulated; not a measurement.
{"formula": "La4NiO8", "space_group": "Cmmm", "property": "Seebeck coefficient against doping and temperature", "of": {"carriers": "electrons"}, "method": {"name": "Boltzmann equation at a constant relaxation time, on HSE06's bands with spin–orbit coupling, as our own script fitted them to its levels and r²SCAN's", "program": "The DFT code and BoltzTraP2 26.3.1", "known_error": "In our only tests with gaps over 1 eV in r²SCAN, on three oxides and TiCoSb, whose gaps reach 2.2 eV, it fell short of all 14 measured coefficients, typically by a third."}, "notes": ["BoltzTraP2 interpolated the bands from 140 k-points that symmetry leaves distinct, and misses further points near the edges by about 1 meV.", "Each mass is that of one parabolic band with as many electrons and the same conductivity or Seebeck coefficient.", "While one sign of carrier conducts, the coefficient depends on how the relaxation time changes with energy, and not on its length. The second set of values has scattering in proportion to the density of states, which in doped crystals missed measurements by more, nearly always falling short, and sometimes had the wrong sign.", "The highest power factor is sought among the dopings of 10¹⁷ to 10²¹ per cm³ that give the coefficient the carriers' own sign, and leave the Fermi level within 0.5 eV of the gap.", "Doping only moves the Fermi level in the static crystal's bands, which is crude at 10²¹ per cm³. Phonon drag and polarons are left out, and whether the crystal can be so doped or so heated isn't calculated.", "The remaining notes are on the crystal's structure and ground state.", "In a compound of low-spin Fe, Co or Ni without moments, the gap in r²SCAN+U can be too wide as well as too narrow."], "caution": "Some of these results are doubtful; see the notes after them.", "values": {"net_doping_per_cm3": [1e+18, 1e+19, 1e+20, 1e+21], "seebeck_coefficient_microvolt_per_K": {"300 K": [-662, -464, -272, -102], "600 K": [-739, -540, -343, -149], "900 K": [-766, -568, -369, -169]}, "seebeck_coefficient_with_scattering_by_density_of_states_microvolt_per_K": {"300 K": [-577, -380, -195, -71], "600 K": [-686, -488, -292, -112], "900 K": [-730, -531, -334, -139]}, "seebeck_coefficient_by_axis_microvolt_per_K": {"a": {"300 K": [-668, -470, -277, -100], "600 K": [-736, -538, -340, -144], "900 K": [-762, -563, -365, -163]}, "b": {"300 K": [-660, -462, -270, -100], "600 K": [-735, -536, -339, -144], "900 K": [-762, -563, -365, -164]}, "c": {"300 K": [-622, -425, -244, -180], "600 K": [-812, -614, -420, -240], "900 K": [-838, -639, -441, -240]}}, "conductivity_over_relaxation_time_1e18_per_ohm_m_s": {"300 K": [0.0096, 0.096, 0.93, 7.6], "600 K": [0.0071, 0.071, 0.7, 6.1], "900 K": [0.0055, 0.055, 0.54, 4.8]}, "conductivity_over_relaxation_time_by_axis_1e18_per_ohm_m_s": {"a": {"300 K": [0.011, 0.11, 1.1, 9.3], "600 K": [0.0084, 0.084, 0.83, 7.2], "900 K": [0.0064, 0.064, 0.63, 5.5]}, "b": {"300 K": [0.017, 0.17, 1.6, 13], "600 K": [0.012, 0.12, 1.2, 10], "900 K": [0.009, 0.09, 0.89, 7.8]}, "c": {"300 K": [0.001, 0.0098, 0.085, 0.61], "600 K": [0.00089, 0.0089, 0.088, 0.95], "900 K": [0.00098, 0.0098, 0.098, 1.0]}}, "fermi_level_above_the_conduction_band_bottom_eV": {"300 K": [-0.13, -0.07, -0.01, 0.08], "600 K": [-0.33, -0.21, -0.09, 0.05], "900 K": [-0.55, -0.37, -0.19, 0.01]}, "conductivity_mass_in_electron_masses": {"300 K": [2.9, 2.9, 3.0, 3.7], "600 K": [4.0, 4.0, 4.0, 4.6], "900 K": [5.2, 5.2, 5.2, 5.9]}, "seebeck_mass_in_electron_masses": {"300 K": [3.7, 3.7, 3.8, 3.7], "600 K": [3.3, 3.3, 3.3, 3.0], "900 K": [2.8, 2.8, 2.7, 2.4]}, "highest_power_factor_over_relaxation_time_1e10_W_per_m_K2_s": {"300 K": 9.4, "600 K": 14, "900 K": 14}, "doping_at_that_power_factor_per_cm3": {"300 K": 4e+20, "600 K": 7e+20, "900 K": 8e+20}, "seebeck_coefficient_at_that_power_factor_microvolt_per_K": {"300 K": -158, "600 K": -184, "900 K": -193}, "gap_of_these_bands_eV": 2.18}, "structure": {"cell": {"a": 5.307, "b": 12.716, "c": 5.315}, "sites": [["La", "4i", 0, 0.3674, 0], ["La", "4j", 0, 0.1336, 0.5], ["Ni", "2a", 0, 0, 0], ["O", "4i", 0, 0.157, 0], ["O", "4j", 0, 0.3123, 0.5], ["O", "8o", 0.2484, 0, 0.2373]], "relaxed_in": "r²SCAN+U (U = 2.4 eV on Ni)", "starting_structure": "a calculated one from the Alexandria database"}, "ground_state": {"method": "r²SCAN+U", "program": "dft", "energy_above_hull_meV_per_atom": 81, "magnetic_order": "none"}, "notes_on_the_results": {"notes": ["The bands are r²SCAN's, corrected by a fit to HSE06's own levels at 54 k-points. Near the edges the fit misses a point that is left out of it by about 12 meV, on average.", "The bands have a gap of 2.18 eV, against a gap of 1.05 eV in r²SCAN with spin–orbit coupling. HSE06 places f bands only roughly, so these results would be unreliable if the narrow f bands of La lay near a band edge, which this calculation doesn't tell.", "Within 0.3 eV of their bottom, the conduction bands have minima at the zone-boundary point k = (0, 0, 0.5) (one valley). Here k is in the reciprocal axes of the conventional cell. Valleys with a barrier of under 15 meV between them count as one.", "The values without an axis are for grains of all orientations side by side. It can conduct under 5% as well along c as it does at best, so the coefficient there is of little use."]}, "run_times": {"this_property": ["r²SCAN single point, 2 runs (13 atoms): 9 s (75 k-points) and 14 s (200 k-points) on 4 vCPUs (AMD EPYC).", "r²SCAN single point with band energies, 2 runs (13 atoms, 75 k-points): 10 s (bands at 14 k-points) and 16 s (bands at 63 k-points) on 4 vCPUs (AMD EPYC).", "r²SCAN+SOC single point with band energies, 4 runs (13 atoms, 75 k-points): from 18 s (bands at 12 k-points) to 36 s (bands at 100 k-points) on 16 vCPUs (AMD EPYC), summing to 95 s.", "Gaussian-process model of a hybrid's correction to the bands, 4 runs: 2 to 3 s each on 4 vCPUs (Intel Xeon), summing to 9 s.", "HSE06+SOC single point with band energies, 3 runs (13 atoms, 36 k-points, light settings): from 78 s (bands at 12 k-points) to 2.3 min (bands at 18 k-points) on 16 vCPUs (AMD EPYC), summing to 5.5 min.", "BoltzTraP2, band interpolation and Boltzmann transport (13 atoms, 10 bands, 140 irreducible k-points): 6 s on 4 vCPUs (Intel Xeon).", "BoltzTraP2, band interpolation and search for valleys (13 atoms, 10 bands, 140 irreducible k-points): 2 s on 4 vCPUs (Intel Xeon).", "Together these used 1.9 vCPU-hours."]}}